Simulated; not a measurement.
{"formula": "La2CoPtO6", "space_group": "R-3", "property": "Bader charges", "method": {"name": "r²SCAN+U (U = 2.3 eV on Co), with Bader's analysis of the density", "program": "our DFT code", "known_error": "In our tests on over 100 crystals, our DFT code's and VASP's mean charges of an element differed by 0.01 e in the median, and by about 0.3 e at most, in perchlorates, where our DFT code's match a calculation with all the electrons."}, "notes": ["A Bader charge is not an oxidation state: in a salt it's usually smaller, and in an alloy it also counts how the atoms share the space.", "Our own script averages the atoms' charges, and gives any maximum of the density on a bond between two like atoms of a non-metal or metalloid to those atoms.", "The values leave out spin–orbit coupling.", "The remaining notes are on the crystal's structure and ground state.", "In our tests on oxides, the gap in r²SCAN with a U missed measured ones by 0.5 eV on average, and was about as often too wide as too narrow.", "r²SCAN+U can choose the wrong magnetic order, or give one to a crystal that really has none."], "values": {"mean_charges_e": {"La": 2.16, "Co": 1.43, "Pt": 1.52, "O": -1.21}, "mean_basin_volumes_Å3": {"La": 17.7, "Co": 8.4, "Pt": 12.0, "O": 11.6}}, "structure": {"cell": {"a": 5.705, "c": 13.333}, "sites": [["La", "6c", 0, 0, 0.2511], ["Co", "3a", 0, 0, 0], ["Pt", "3b", 0, 0, 0.5], ["O", "18f", 0.0037, 0.4188, 0.2492]], "relaxed_in": "r²SCAN+U (U = 2.3 eV on Co)", "starting_structure": "a calculated one from the Alexandria database"}, "ground_state": {"method": "r²SCAN+U", "program": "our DFT code", "energy_above_hull_meV_per_atom": 11, "magnetic_order": "antiferromagnetic"}, "notes_on_the_results": {"notes": ["The remaining notes are on the crystal's structure and ground state.", "The crystal lies 11 meV per atom above another structure of this formula, one from our own calculations in space group P2_1/c."]}, "run_times": {"this_property": ["Our DFT code, r²SCAN+U single point with Bader charges (20 atoms, 200 k-points, spin-polarised): 88 s on 16 vCPUs (AMD EPYC)."]}}